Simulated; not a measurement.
{"series": "infrared bands: on α-cristobalite SiO₂(101) with 4.9 single silanols per nm²: first a precursor of Mo binds at O–H and loses Cl as HCl; and in this step NH₃ replaces the grafted group's Cl with NH₂, releasing HCl", "what_changes": "the rest of the precursor", "about": "These values are gathered from the members' own records, and the series may have further members that aren't given here. A pair of members is compared in the methods that have both. The methods disagree on it if two put it in opposite orders, each by more than any stated margin, and it's otherwise too close to tell if one is within that margin. Signs are counted likewise. A percentage is null where the mean size is within the margin. Agreement between methods doesn't show that they're right.", "quantities": [{"quantity": "the harmonic wavenumber of the mean scissor of NH₂ on M, after the step, in cm⁻¹", "methods_and_checks": ["Plane-wave PAW DFT on slabs in VASP 6.6.1, with each method's force constants at its own minimum, for the atoms around the named group alone. In the quantity's name, M stands for an added group's central atom, A for one of the face's own atoms other than C, N, O or a chalcogen, and Hal for a halogen. A mean is over r²SCAN+rVV10's modes of that motion, by our code's assignment, whatever their phase or intensity, so neither it nor a highest mode need be where a member's band peaks. The other methods' modes are matched to those. Anharmonicity, which these values lack, lowers a stretch of H by about 4%, or more if it's hydrogen-bonded. Against 27 measured bands of groups on oxides and nitrides, mostly as powders or films, r²SCAN+rVV10's wavenumbers (with anharmonicity for stretches of H, and otherwise harmonic) are a median 1.5% off, or 27 cm⁻¹, with 11 too high. 25 are within 6%, and the worst is 9% off. Of 24 differences of 20 cm⁻¹ or more between like bands, 19 have the right sign, and their median error is 60%. 2 more measured bands couldn't be matched with a calculated one. 1 hadn't finished, and couldn't turn the verdict. That missed our marks, which were a median of 2.5%, nine in ten within 6%, four signs in five, and differences to 50%."], "members": [{"member": "MoCl₅", "note": "Here it's the mean scissor of NH₂ on Mo.", "r²SCAN+rVV10": 1538.0, "rev-vdW-DF2": 1499.0, "PBEsol": 1467.0}, {"member": "MoOCl₄", "note": "Here it's the mean scissor of NH₂ on Mo.", "r²SCAN+rVV10": 1524.0, "rev-vdW-DF2": 1484.0, "PBEsol": 1462.0}], "agreement": {"margin": 10.0, "all methods": {"on_each_member's_sign": {"agree": 2, "disagree": 0}, "on_each_pair's_order": {"agree": 0, "disagree": 0, "too_close_to_tell": 1}}, "rev-vdW-DF2 against r²SCAN+rVV10": {"on_each_member's_sign": {"agree": 2, "disagree": 0}, "on_each_pair's_order": {"agree": 1, "disagree": 0}, "mean_difference": -39.5, "mean_absolute_difference_as_percent_of_the_mean_size": 2.6, "mean_absolute_difference_in_changes_between_members_as_percent_of_their_mean_size": 7.1}, "PBEsol against r²SCAN+rVV10": {"on_each_member's_sign": {"agree": 2, "disagree": 0}, "on_each_pair's_order": {"agree": 0, "disagree": 0, "too_close_to_tell": 1}, "mean_difference": -66.5, "mean_absolute_difference_as_percent_of_the_mean_size": 4.3, "mean_absolute_difference_in_changes_between_members_as_percent_of_their_mean_size": 64.3}}}, {"quantity": "the harmonic wavenumber of the highest heavy-atom stretch of Hal on M, after the step, in cm⁻¹", "methods_and_checks": ["Plane-wave PAW DFT on slabs in VASP 6.6.1, with each method's force constants at its own minimum, for the atoms around the named group alone. In the quantity's name, M stands for an added group's central atom, A for one of the face's own atoms other than C, N, O or a chalcogen, and Hal for a halogen. A mean is over r²SCAN+rVV10's modes of that motion, by our code's assignment, whatever their phase or intensity, so neither it nor a highest mode need be where a member's band peaks. The other methods' modes are matched to those. Anharmonicity, which these values lack, lowers a stretch of H by about 4%, or more if it's hydrogen-bonded. Against 27 measured bands of groups on oxides and nitrides, mostly as powders or films, r²SCAN+rVV10's wavenumbers (with anharmonicity for stretches of H, and otherwise harmonic) are a median 1.5% off, or 27 cm⁻¹, with 11 too high. 25 are within 6%, and the worst is 9% off. Of 24 differences of 20 cm⁻¹ or more between like bands, 19 have the right sign, and their median error is 60%. 2 more measured bands couldn't be matched with a calculated one. 1 hadn't finished, and couldn't turn the verdict. That missed our marks, which were a median of 2.5%, nine in ten within 6%, four signs in five, and differences to 50%."], "members": [{"member": "MoCl₅", "note": "Here it's the highest heavy-atom stretch of Cl on Mo.", "r²SCAN+rVV10": 413.0, "rev-vdW-DF2": 406.0, "PBEsol": 414.0}, {"member": "MoOCl₄", "note": "Here it's the highest heavy-atom stretch of Cl on Mo.", "r²SCAN+rVV10": 349.0, "rev-vdW-DF2": 336.0, "PBEsol": 344.0}], "agreement": {"margin": 10.0, "all methods": {"on_each_member's_sign": {"agree": 2, "disagree": 0}, "on_each_pair's_order": {"agree": 1, "disagree": 0}}, "rev-vdW-DF2 against r²SCAN+rVV10": {"on_each_member's_sign": {"agree": 2, "disagree": 0}, "on_each_pair's_order": {"agree": 1, "disagree": 0}, "mean_difference": -10.0, "mean_absolute_difference_as_percent_of_the_mean_size": 2.6, "mean_absolute_difference_in_changes_between_members_as_percent_of_their_mean_size": 9.4}, "PBEsol against r²SCAN+rVV10": {"on_each_member's_sign": {"agree": 2, "disagree": 0}, "on_each_pair's_order": {"agree": 1, "disagree": 0}, "mean_difference": -2.0, "mean_absolute_difference_as_percent_of_the_mean_size": 0.8, "mean_absolute_difference_in_changes_between_members_as_percent_of_their_mean_size": 9.4}}}]}